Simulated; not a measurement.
{"formula": "Rh5Si2B", "space_group": "Pbam", "property": "Bader charges", "method": {"name": "r²SCAN, with Bader's analysis of the density", "program": "our DFT code", "known_error": "In our tests on over 100 crystals, our DFT code's and VASP's mean charges of an element differed by 0.01 e in the median, and by about 0.3 e at most, in perchlorates, where our DFT code's match a calculation with all the electrons."}, "notes": ["Sites are numbered by element in the order of the structure's list, and are given only where an element's atoms differ by 0.05 e or more.", "A Bader charge is not an oxidation state: in a salt it's usually smaller, and in an alloy it also counts how the atoms share the space.", "Our own script averages the atoms' charges, and gives any maximum of the density on a bond between two like atoms of a non-metal or metalloid to those atoms.", "Electrons between the atoms, as in an electride, count as an atom's unless the density has a maximum there."], "structure": {"cell": {"a": 5.902, "b": 9.232, "c": 3.677}, "sites": [["Rh", "2a", 0, 0, 0], ["Rh", "4g", 0.1437, 0.2999, 0], ["Rh", "4h", 0.1766, 0.5881, 0.5], ["Si", "4h", 0.0683, 0.833, 0.5], ["B", "2c", 0, 0.5, 0]], "relaxed_in": "r²SCAN", "starting_structure": "a calculated one from the Alexandria database"}, "values": {"mean_charges_e": {"Rh": -0.4, "Si": 0.91, "B": 0.18}, "charges_of_unlike_sites_e": {"Rh1": -0.52, "Rh2": -0.32, "Rh3": -0.42}, "mean_basin_volumes_Å3": {"Rh": 14.8, "Si": 9.6, "B": 6.8}}, "ground_state": {"method": "r²SCAN", "program": "our DFT code", "energy_above_hull_meV_per_atom": 48, "magnetic_order": "none"}, "run_times": {"this_property": ["Our DFT code, r²SCAN single point with Bader charges (16 atoms, 432 k-points): 22 s on 16 vCPUs (AMD EPYC)."]}}